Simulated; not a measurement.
{"formula": "NiAsSe", "space_group": "P2_1/c", "property": "plasma frequency and Fermi velocity", "method": {"name": "r²SCAN", "program": "The DFT code and BoltzTraP2 26.3.1", "known_error": "In our tests on 28 metals, its plasma frequencies missed the measured ones by 13% in the median and were mostly too high, most of all in the magnets Fe and FeSn, at 1.7 and 2.6 times the measured."}, "notes": ["BoltzTraP2 interpolated the bands from 2120 irreducible k-points. The sums over the Fermi surface are at 300 K, without spin–orbit coupling. The plasma frequency is Drude's, unscreened. All electrons are taken to have one mean free path λ, which isn't calculated. Correlations that make electrons heavier are left out.", "These are the figures of the magnetic order that is given, and can change much with that order."], "caution": "The crystal's structure or ground state is in some doubt; see the notes after the results.", "values": {"plasma_frequency_eV": 3.65, "rms_fermi_velocity_1e5_m_per_s": 4.05, "resistivity_times_mean_free_path_1e-16_ohm_m2": 16.1, "lowest_plasma_frequency_eV": 3.14, "highest_plasma_frequency_eV": 4.13, "resistivity_times_mean_free_path_along_best_axis_1e-16_ohm_m2": 12.9, "resistivity_times_mean_free_path_along_worst_axis_1e-16_ohm_m2": 21.5, "spin_polarisation_of_current_percent": 2}, "structure": {"cell": {"a": 6.059, "b": 5.827, "c": 6.032, "beta": 105.04}, "sites": [["Ni", "4e", 0.2475, 0.0042, 0.2526], ["As", "4e", 0.1393, 0.1278, 0.8603], ["Se", "4e", 0.3501, 0.625, 0.1536]], "relaxed_in": "r²SCAN", "starting_structure": "a calculated one from the Alexandria database"}, "ground_state": {"method": "r²SCAN", "program": "dft", "energy_above_hull_meV_per_atom": 0, "magnetic_order": "ferromagnetic", "kind_of_order_is_decided_in_this_method": false}, "notes_on_the_results": {"notes": ["The plasma frequency is 4.13 eV along b, 3.61 along [10−1] and 3.14 along [101], with a root mean square of 3.65.", "The resistivity times λ is 12.9 × 10⁻¹⁶ Ω m² along b, 16.1 along [10−1] and 21.5 along [101], with a harmonic mean of 16.1.", "The mean plasma frequency is 2.60 eV for the majority spin and 2.56 eV for the minority spin, which add in squares. In these sums the two spins have 0.24 and 0.29 states per eV and atom, with root-mean-square velocities of 4.30 and 3.84 × 10⁵ m/s. With one relaxation time, the current's spin polarisation is 2%, in favour of the majority spin.", "The remaining notes are on the crystal's structure and ground state.", "The magnetic order is undecided, since the lowest states are too close to rank with confidence. DFT often gives a metal weak moments that the real one lacks, so this one's may not be real."]}, "run_times": {"this_property": ["r²SCAN single point with band energies, 11 runs (12 atoms, 448 k-points, spin-polarised): from 62 s (bands at 382 k-points) to 2.5 min (bands at 320 k-points) on 16 vCPUs (Intel Xeon), summing to 19 min.", "BoltzTraP2, band interpolation and Boltzmann transport, 4 runs (12 atoms): from 3 s (11 bands, 109 irreducible k-points) to 31 s (12 bands, 2,120 irreducible k-points) on 4 vCPUs (AMD EPYC), summing to 45 s.", "Together these used 5.0 vCPU-hours."]}}